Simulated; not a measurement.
{"formula": "CaTi4(PO4)6", "space_group": "R-3", "property": "infrared spectrum", "method": {"name": "r²SCAN, from the harmonic vibrations at Γ and the Born charges", "program": "dft", "known_error": "In our tests of r²SCAN on 200 measured infrared and Raman lines of 41 crystals, half of the frequencies were within 1.6% and nine in ten within 7%, soft ones worst, but no intensity was compared with a measurement."}, "notes": ["By symmetry, the optical modes are 17Ag + 17Eg, seen in Raman spectra alone; and 17Au + 17Eu, seen in infrared spectra alone.", "Only a few kinds of bond are examined in naming a mode's motion, so it may also stretch others.", "The lines are at their harmonic, transverse frequencies. Stability away from Γ wasn't calculated. Intensities are areas, averaged over directions and for a mole of the formula as it's written. A relative one has the largest as 100, and is null where symmetry forbids the line. Brackets give the direction of the field that is absorbed. Only the main shares of the kinetic energy are given.", "The remaining notes are on the crystal's structure and ground state.", "In a wide-gap oxide of Ti, V, Nb, Ta, Mo or W, the gap in r²SCAN is typically 0 to 15% below the measured edge of absorption, by our tests."], "caution": "Some of these results are doubtful; see the notes after them.", "structure": {"cell": {"a": 8.402, "c": 22.045}, "sites": [["Ca", "3a", 0, 0, 0], ["Ti", "6c", 0, 0, 0.1479], ["Ti", "6c", 0, 0, 0.3583], ["P", "18f", 0.0055, 0.2873, 0.7477], ["O", "18f", 0.0015, 0.812, 0.1929], ["O", "18f", -0.0089, 0.8171, 0.9135], ["O", "18f", 0.0666, 0.2134, 0.6949], ["O", "18f", 0.0672, 0.2165, 0.4047]], "relaxed_in": "r²SCAN", "starting_structure": "a calculated one from the Materials Project"}, "values": {"infrared_active_lines": 34, "strongest_line_cm-1": 963, "its_intensity_km_per_mol": 9979, "total_intensity_km_per_mol": 54687, "highest_polar_longitudinal_frequency_cm-1": 1239, "lines": [{"frequency_cm-1": 72, "symmetry": "Eg", "relative_intensity": null, "raman_active": true, "kinetic_energy": "O 91%", "motion": "turns PO₄ groups"}, {"frequency_cm-1": 81, "symmetry": "Eu (⊥ c)", "relative_intensity": 3, "raman_active": false, "kinetic_energy": "Ca 49%, O 46%"}, {"frequency_cm-1": 124, "symmetry": "Ag", "relative_intensity": null, "raman_active": true, "kinetic_energy": "O 85%", "motion": "turns PO₄ groups"}, {"frequency_cm-1": 126, "symmetry": "Eu (⊥ c)", "relative_intensity": 1, "raman_active": false, "kinetic_energy": "O 51%, Ca 35%"}, {"frequency_cm-1": 149, "symmetry": "Eg", "relative_intensity": null, "raman_active": true, "kinetic_energy": "O 82%"}, {"frequency_cm-1": 155, "symmetry": "Au (∥ c)", "relative_intensity": 0, "raman_active": false, "kinetic_energy": "O 79%", "motion": "turns PO₄ groups"}, {"frequency_cm-1": 165, "symmetry": "Eg", "relative_intensity": null, "raman_active": true, "kinetic_energy": "Ti 43%, O 40%, P 17%"}, {"frequency_cm-1": 167, "symmetry": "Ag", "relative_intensity": null, "raman_active": true, "kinetic_energy": "O 62%, P 20%, Ti 18%"}, {"frequency_cm-1": 171, "symmetry": "Au (∥ c)", "relative_intensity": 0, "raman_active": false, "kinetic_energy": "O 71%, P 26%", "motion": "shifts PO₄ groups"}, {"frequency_cm-1": 181, "symmetry": "Ag", "relative_intensity": null, "raman_active": true, "kinetic_energy": "O 65%, P 21%"}, {"frequency_cm-1": 182, "symmetry": "Eu (⊥ c)", "relative_intensity": 3, "raman_active": false, "kinetic_energy": "O 47%, Ti 35%"}, {"frequency_cm-1": 201, "symmetry": "Ag", "relative_intensity": null, "raman_active": true, "kinetic_energy": "O 60%, Ti 21%, P 19%"}, {"frequency_cm-1": 204, "symmetry": "Eg", "relative_intensity": null, "raman_active": true, "kinetic_energy": "O 59%, Ti 24%, P 17%"}, {"frequency_cm-1": 210, "symmetry": "Au (∥ c)", "relative_intensity": 1, "raman_active": false, "kinetic_energy": "O 75%, Ca 22%", "motion": "turns PO₄ groups"}, {"frequency_cm-1": 225, "symmetry": "Eg", "relative_intensity": null, "raman_active": true, "kinetic_energy": "O 78%, P 16%"}, {"frequency_cm-1": 234, "symmetry": "Au (∥ c)", "relative_intensity": 4, "raman_active": false, "kinetic_energy": "O 55%, Ca 38%"}, {"frequency_cm-1": 241, "symmetry": "Eu (⊥ c)", "relative_intensity": 12, "raman_active": false, "kinetic_energy": "O 75%, Ti 15%"}, {"frequency_cm-1": 247, "symmetry": "Ag", "relative_intensity": null, "raman_active": true, "kinetic_energy": "O 76%"}, {"frequency_cm-1": 262, "symmetry": "Eu (⊥ c)", "relative_intensity": 9, "raman_active": false, "kinetic_energy": "O 80%, P 15%"}, {"frequency_cm-1": 279, "symmetry": "Eg", "relative_intensity": null, "raman_active": true, "kinetic_energy": "O 88%"}, {"frequency_cm-1": 289, "symmetry": "Eu (⊥ c)", "relative_intensity": 1, "raman_active": false, "kinetic_energy": "O 91%", "motion": "turns PO₄ groups"}, {"frequency_cm-1": 290, "symmetry": "Au (∥ c)", "relative_intensity": 0, "raman_active": false, "kinetic_energy": "O 86%"}, {"frequency_cm-1": 291, "symmetry": "Ag", "relative_intensity": null, "raman_active": true, "kinetic_energy": "O 50%, Ti 45%"}, {"frequency_cm-1": 301, "symmetry": "Au (∥ c)", "relative_intensity": 8, "raman_active": false, "kinetic_energy": "O 55%, Ti 28%, Ca 15%"}, {"frequency_cm-1": 310, "symmetry": "Ag", "relative_intensity": null, "raman_active": true, "kinetic_energy": "O 56%, Ti 42%"}, {"frequency_cm-1": 316, "symmetry": "Eu (⊥ c)", "relative_intensity": 22, "raman_active": false, "kinetic_energy": "O 54%, Ti 43%"}, {"frequency_cm-1": 331, "symmetry": "Au (∥ c)", "relative_intensity": 51, "raman_active": false, "kinetic_energy": "O 59%, Ti 34%", "motion": "stretches Ti–O"}, {"frequency_cm-1": 341, "symmetry": "Eu (⊥ c)", "relative_intensity": 72, "raman_active": false, "kinetic_energy": "O 65%, Ti 32%"}, {"frequency_cm-1": 342, "symmetry": "Eg", "relative_intensity": null, "raman_active": true, "kinetic_energy": "O 64%, Ti 30%"}, {"frequency_cm-1": 357, "symmetry": "Eg", "relative_intensity": null, "raman_active": true, "kinetic_energy": "O 65%, Ti 32%"}, {"frequency_cm-1": 360, "symmetry": "Au (∥ c)", "relative_intensity": 3, "raman_active": false, "kinetic_energy": "O 59%, Ti 29%"}, {"frequency_cm-1": 369, "symmetry": "Eu (⊥ c)", "relative_intensity": 7, "raman_active": false, "kinetic_energy": "O 90%", "motion": "bends PO₄ groups"}, {"frequency_cm-1": 387, "symmetry": "Ag", "relative_intensity": null, "raman_active": true, "kinetic_energy": "O 81%, P 15%"}, {"frequency_cm-1": 427, "symmetry": "Eg", "relative_intensity": null, "raman_active": true, "kinetic_energy": "O 81%, Ti 17%", "motion": "bends PO₄ groups"}, {"frequency_cm-1": 427, "symmetry": "Ag", "relative_intensity": null, "raman_active": true, "kinetic_energy": "O 97%", "motion": "bends PO₄ groups"}, {"frequency_cm-1": 430, "symmetry": "Eu (⊥ c)", "relative_intensity": 2, "raman_active": false, "kinetic_energy": "O 93%", "motion": "bends PO₄ groups"}, {"frequency_cm-1": 439, "symmetry": "Au (∥ c)", "relative_intensity": 0, "raman_active": false, "kinetic_energy": "O 87%", "motion": "bends PO₄ groups"}, {"frequency_cm-1": 451, "symmetry": "Ag", "relative_intensity": null, "raman_active": true, "kinetic_energy": "O 95%", "motion": "bends PO₄ groups"}, {"frequency_cm-1": 456, "symmetry": "Eg", "relative_intensity": null, "raman_active": true, "kinetic_energy": "O 88%", "motion": "bends PO₄ groups"}, {"frequency_cm-1": 480, "symmetry": "Au (∥ c)", "relative_intensity": 0, "raman_active": false, "kinetic_energy": "O 59%, Ti 39%"}, {"frequency_cm-1": 531, "symmetry": "Eg", "relative_intensity": null, "raman_active": true, "kinetic_energy": "O 61%, P 38%", "motion": "bends PO₄ groups"}, {"frequency_cm-1": 534, "symmetry": "Eu (⊥ c)", "relative_intensity": 5, "raman_active": false, "kinetic_energy": "O 62%, P 35%", "motion": "bends PO₄ groups"}, {"frequency_cm-1": 565, "symmetry": "Ag", "relative_intensity": null, "raman_active": true, "kinetic_energy": "O 64%, P 35%", "motion": "bends PO₄ groups"}, {"frequency_cm-1": 566, "symmetry": "Au (∥ c)", "relative_intensity": 0, "raman_active": false, "kinetic_energy": "O 63%, P 34%", "motion": "bends PO₄ groups"}, {"frequency_cm-1": 582, "symmetry": "Au (∥ c)", "relative_intensity": 1, "raman_active": false, "kinetic_energy": "O 52%, P 36%", "motion": "bends PO₄ groups"}, {"frequency_cm-1": 586, "symmetry": "Eu (⊥ c)", "relative_intensity": 5, "raman_active": false, "kinetic_energy": "O 51%, P 37%", "motion": "bends PO₄ groups"}, {"frequency_cm-1": 595, "symmetry": "Ag", "relative_intensity": null, "raman_active": true, "kinetic_energy": "O 57%, P 28%, Ti 15%", "motion": "bends PO₄ groups"}, {"frequency_cm-1": 609, "symmetry": "Eg", "relative_intensity": null, "raman_active": true, "kinetic_energy": "O 63%, P 25%", "motion": "bends PO₄ groups"}, {"frequency_cm-1": 630, "symmetry": "Au (∥ c)", "relative_intensity": 5, "raman_active": false, "kinetic_energy": "O 58%, P 40%", "motion": "bends PO₄ groups"}, {"frequency_cm-1": 642, "symmetry": "Eg", "relative_intensity": null, "raman_active": true, "kinetic_energy": "O 60%, P 31%", "motion": "bends PO₄ groups"}, {"frequency_cm-1": 660, "symmetry": "Eu (⊥ c)", "relative_intensity": 0, "raman_active": false, "kinetic_energy": "O 65%, P 25%", "motion": "bends PO₄ groups"}, {"frequency_cm-1": 680, "symmetry": "Ag", "relative_intensity": null, "raman_active": true, "kinetic_energy": "O 66%, P 22%", "motion": "bends PO₄ groups"}, {"frequency_cm-1": 963, "symmetry": "Eu (⊥ c)", "relative_intensity": 100, "raman_active": false, "kinetic_energy": "O 63%, P 37%", "motion": "stretches P–O antisymmetrically"}, {"frequency_cm-1": 975, "symmetry": "Eg", "relative_intensity": null, "raman_active": true, "kinetic_energy": "O 63%, P 37%", "motion": "stretches P–O antisymmetrically"}, {"frequency_cm-1": 988, "symmetry": "Eu (⊥ c)", "relative_intensity": 73, "raman_active": false, "kinetic_energy": "O 61%, P 38%", "motion": "stretches P–O antisymmetrically"}, {"frequency_cm-1": 991, "symmetry": "Eg", "relative_intensity": null, "raman_active": true, "kinetic_energy": "O 62%, P 37%", "motion": "stretches P–O antisymmetrically"}, {"frequency_cm-1": 999, "symmetry": "Au (∥ c)", "relative_intensity": 85, "raman_active": false, "kinetic_energy": "O 61%, P 38%", "motion": "stretches P–O antisymmetrically"}, {"frequency_cm-1": 1009, "symmetry": "Ag", "relative_intensity": null, "raman_active": true, "kinetic_energy": "O 61%, P 38%", "motion": "stretches P–O antisymmetrically"}, {"frequency_cm-1": 1020, "symmetry": "Eg", "relative_intensity": null, "raman_active": true, "kinetic_energy": "O 64%, P 35%", "motion": "stretches P–O antisymmetrically"}, {"frequency_cm-1": 1030, "symmetry": "Ag", "relative_intensity": null, "raman_active": true, "kinetic_energy": "O 59%, P 40%", "motion": "stretches P–O antisymmetrically"}, {"frequency_cm-1": 1034, "symmetry": "Eu (⊥ c)", "relative_intensity": 58, "raman_active": false, "kinetic_energy": "O 70%, P 30%", "motion": "stretches P–O antisymmetrically"}, {"frequency_cm-1": 1055, "symmetry": "Eu (⊥ c)", "relative_intensity": 2, "raman_active": false, "kinetic_energy": "O 88%", "motion": "stretches P–O"}, {"frequency_cm-1": 1057, "symmetry": "Au (∥ c)", "relative_intensity": 0, "raman_active": false, "kinetic_energy": "O 96%", "motion": "stretches P–O symmetrically"}, {"frequency_cm-1": 1060, "symmetry": "Eg", "relative_intensity": null, "raman_active": true, "kinetic_energy": "O 92%", "motion": "stretches P–O"}, {"frequency_cm-1": 1079, "symmetry": "Ag", "relative_intensity": null, "raman_active": true, "kinetic_energy": "O 100%", "motion": "stretches P–O symmetrically"}, {"frequency_cm-1": 1185, "symmetry": "Au (∥ c)", "relative_intensity": 9, "raman_active": false, "kinetic_energy": "O 69%, P 31%", "motion": "stretches P–O antisymmetrically"}, {"frequency_cm-1": 1206, "symmetry": "Ag", "relative_intensity": null, "raman_active": true, "kinetic_energy": "O 66%, P 34%", "motion": "stretches P–O antisymmetrically"}, {"frequency_cm-1": 1221, "symmetry": "Au (∥ c)", "relative_intensity": 1, "raman_active": false, "kinetic_energy": "O 67%, P 33%", "motion": "stretches P–O antisymmetrically"}]}, "ground_state": {"method": "r²SCAN", "program": "dft", "energy_above_hull_meV_per_atom": 0, "magnetic_order": "none"}, "notes_on_the_results": {"notes": ["The second strongest line, at 999 cm⁻¹, is 85% as strong as the strongest, so a small error could make them change places.", "The Born charges, as means over directions and each element's atoms, are 2.64 for Ca, 5.85 for Ti, 4.71 for P and −2.26 for O. A line's dipole needn't follow from the mean Born charges, since their principal values run from 3.66 to 5.54 for P and from −4.88 to −1.01 for O."]}, "run_times": {"this_property": ["r²SCAN DFPT Γ-point phonons, permittivity and Born charges with their ground state (35 atoms, 25 k-points, further k-points of its own for the field's response): 80 s on 16 vCPUs (AMD EPYC)."]}}